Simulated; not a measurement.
{"formula": "C20H30Cl2MnN8O4", "space_group": "P-1", "property": "band gap", "method": {"name": "HSE06, without phonons or spin–orbit coupling", "program": "dft", "known_error": "We have no test on such magnets, and in our tests on 44 magnetic insulators of 3d metals HSE06 missed the measured gap by 0.7 eV on average."}, "notes": ["Whether the gap is direct is judged in the zone of the magnetic cell, which is twice as large as the crystal's primitive cell and folds its bands.", "The remaining notes are on the crystal's structure and ground state.", "r²SCAN+rVV10 can choose the wrong magnetic order, or give one to a crystal that really has none."], "values": {"band_gap_eV": 2.36, "gap_type": "direct", "least_direct_gap_eV": 2.36}, "structure": {"cell": {"a": 7.409, "b": 8.881, "c": 9.701, "alpha": 75.44, "beta": 86.16, "gamma": 86.64}, "sites": [["Mn", "1a", 0, 0, 0], ["C", "2i", 0.0151, 0.672, 0.7302], ["C", "2i", 0.0653, 0.4849, 0.1985], ["C", "2i", 0.1212, 0.2186, 0.3595], ["C", "2i", 0.2042, 0.6581, 0.6533], ["C", "2i", 0.237, 0.5153, 0.5956], ["C", "2i", 0.2411, 0.7204, 0.8718], ["C", "2i", 0.2541, 0.8046, 0.5384], ["C", "2i", 0.3331, 0.7676, 0.9778], ["C", "2i", 0.3737, 0.889, 0.1388], ["C", "2i", 0.4911, 0.2681, 0.9818], ["O", "2i", 0.0603, 0.2031, 0.0771], ["O", "2i", 0.492, 0.6117, 0.7678], ["N", "2i", 0.0644, 0.7402, 0.8487], ["N", "2i", 0.2508, 0.8667, 0.0548], ["N", "2i", 0.3253, 0.651, 0.7733], ["N", "2i", 0.47, 0.1909, 0.8799], ["H", "2i", 0.031, 0.4349, 0.867], ["H", "2i", 0.0757, 0.0998, 0.3899], ["H", "2i", 0.1089, 0.5406, 0.278], ["H", "2i", 0.1398, 0.2559, 0.4564], ["H", "2i", 0.1517, 0.5267, 0.5058], ["H", "2i", 0.1847, 0.4654, 0.1323], ["H", "2i", 0.1701, 0.8178, 0.4475], ["H", "2i", 0.2071, 0.4072, 0.6738], ["H", "2i", 0.2515, 0.2216, 0.2999], ["H", "2i", 0.2358, 0.9087, 0.5792], ["H", "2i", 0.3776, 0.5091, 0.5562], ["H", "2i", 0.3548, 0.9634, 0.2115], ["H", "2i", 0.3514, 0.1822, 0.8321], ["H", "2i", 0.396, 0.7913, 0.5033], ["H", "2i", 0.3842, 0.3385, 0.0177], ["Cl", "2i", 0.1296, 0.113, 0.7499]], "relaxed_in": "r²SCAN+rVV10", "starting_structure": "a measured one from the Crystallography Open Database"}, "ground_state": {"method": "r²SCAN+rVV10", "program": "dft", "energy_above_hull_meV_per_atom": 276, "band_gap_eV": 0.61, "magnetic_order": "antiferromagnetic"}, "notes_on_the_results": {"notes": ["The remaining notes are on the crystal's structure and ground state.", "The spins lie 7.4 Å or more apart and hardly couple, so they would be paramagnetic at all but the lowest temperatures."]}, "run_times": {"this_property": ["HSE06 single point with band energies (130 atoms, 8 k-points, bands at 1 k-point, spin-polarised): 91 s on 32 vCPUs (AMD EPYC)."]}}